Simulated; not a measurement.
{"formula": "SrBiO2(NO3)", "space_group": "Cm", "property": "Raman spectrum", "method": {"name": "harmonic modes at Γ, from force constants, Born charges and Raman tensors by perturbation theory in r²SCAN, with Placzek's formula for a powder's areas at 532 nm and 300 K, off resonance", "program": "The DFT code, with our own scripts for the modes, their symmetries and their areas", "known_error": "In our tests on 40 insulators, half of 110 measured Raman lines were met within 1.4%, and nine in ten within 7%; the line of largest area was the one that is measured strongest in 8 of 10 crystals (whose spectra we took from memory), and no efficiency was set against a measured one."}, "notes": ["Strongest means of largest area. Widths aren't calculated, and a narrow line may stand taller.", "Only a few kinds of bond are examined in naming a mode's motion, so it may also stretch others.", "The vibrations are calculated without spin–orbit coupling, which can shift them with such heavy atoms.", "Stability away from Γ wasn't calculated."], "caution": "Some of these results are doubtful; see the notes after them.", "structure": {"cell": {"a": 5.688, "b": 14.468, "c": 5.83, "beta": 90.49}, "sites": [["Sr", "4b", 0, 0.1569, 0], ["Bi", "4b", -0.0013, 0.3187, 0.4971], ["N", "2a", 0.479, 0, 0.0293], ["N", "2a", 0.9817, 0, 0.5257], ["O", "2a", 0.0501, 0, 0.7326], ["O", "2a", 0.2827, 0, 0.1253], ["O", "4b", 0.0749, 0.4246, 0.9819], ["O", "4b", 0.2475, 0.2484, 0.7278], ["O", "4b", 0.2476, 0.2493, 0.2672], ["O", "4b", 0.4475, 0.4249, 0.4265]], "relaxed_in": "r²SCAN", "starting_structure": "a calculated one from the Alexandria database"}, "values": {"lines_allowed_by_symmetry": 45, "strongest_line_cm-1": 57, "strongest_line_percent_of_area": 17, "strongest_line_efficiency_1e-9_per_cm_per_sr": 250, "total_efficiency_1e-9_per_cm_per_sr": 1500, "lines": [{"frequency_cm-1": 57, "symmetry": "A″", "area_percent_of_strongest": 100, "kinetic_energy_and_motion": "O 92%; turns NO₃ groups"}, {"frequency_cm-1": 66, "symmetry": "A″", "area_percent_of_strongest": 56, "kinetic_energy_and_motion": "O 89%; turns NO₃ groups"}, {"frequency_cm-1": 78, "symmetry": "A′", "area_percent_of_strongest": 6, "kinetic_energy_and_motion": "O 54%, Bi 28%"}, {"frequency_cm-1": 84, "symmetry": "A″", "area_percent_of_strongest": 17, "kinetic_energy_and_motion": "Bi 76%, O 20%"}, {"frequency_cm-1": 86, "symmetry": "A′", "area_percent_of_strongest": 4, "kinetic_energy_and_motion": "O 67%, N 18%; shifts NO₃ groups"}, {"frequency_cm-1": 104, "symmetry": "A″", "area_percent_of_strongest": 17, "kinetic_energy_and_motion": "O 69%"}, {"frequency_cm-1": 106, "symmetry": "A′", "area_percent_of_strongest": 13, "kinetic_energy_and_motion": "O 55%, Sr 27%"}, {"frequency_cm-1": 112, "symmetry": "A″", "area_percent_of_strongest": 2, "kinetic_energy_and_motion": "Bi 39%, Sr 30%, O 25%"}, {"frequency_cm-1": 121, "symmetry": "A″", "area_percent_of_strongest": 10, "kinetic_energy_and_motion": "Sr 56%, O 22%, Bi 21%"}, {"frequency_cm-1": 122, "symmetry": "A′", "area_percent_of_strongest": 6, "kinetic_energy_and_motion": "O 51%, Sr 37%"}, {"frequency_cm-1": 126, "symmetry": "A″", "area_percent_of_strongest": 6, "kinetic_energy_and_motion": "Sr 81%"}, {"frequency_cm-1": 129, "symmetry": "A′", "area_percent_of_strongest": 19, "kinetic_energy_and_motion": "O 91%; turns NO₃ groups"}, {"frequency_cm-1": 131, "symmetry": "A″", "area_percent_of_strongest": 23, "kinetic_energy_and_motion": "O 71%, Sr 17%"}, {"frequency_cm-1": 138, "symmetry": "A′", "area_percent_of_strongest": 6, "kinetic_energy_and_motion": "Bi 53%, Sr 36%"}, {"frequency_cm-1": 151, "symmetry": "A′", "area_percent_of_strongest": 1, "kinetic_energy_and_motion": "O 73%, N 16%; shifts NO₃ groups"}, {"frequency_cm-1": 156, "symmetry": "A″", "area_percent_of_strongest": 9, "kinetic_energy_and_motion": "O 59%, Sr 32%"}, {"frequency_cm-1": 167, "symmetry": "A′", "area_percent_of_strongest": 12, "kinetic_energy_and_motion": "Sr 72%, Bi 21%"}, {"frequency_cm-1": 169, "symmetry": "A″", "area_percent_of_strongest": 70, "kinetic_energy_and_motion": "O 86%; turns NO₃ groups"}, {"frequency_cm-1": 178, "symmetry": "A′", "area_percent_of_strongest": 59, "kinetic_energy_and_motion": "Sr 61%, Bi 34%"}, {"frequency_cm-1": 186, "symmetry": "A″", "area_percent_of_strongest": 5, "kinetic_energy_and_motion": "Bi 59%, Sr 32%"}, {"frequency_cm-1": 199, "symmetry": "A′", "area_percent_of_strongest": 16, "kinetic_energy_and_motion": "O 91%; turns NO₃ groups"}, {"frequency_cm-1": 214, "symmetry": "A′", "area_percent_of_strongest": 3, "kinetic_energy_and_motion": "O 97%"}, {"frequency_cm-1": 265, "symmetry": "A′", "area_percent_of_strongest": "<1", "kinetic_energy_and_motion": "O 93%"}, {"frequency_cm-1": 277, "symmetry": "A″", "area_percent_of_strongest": 4, "kinetic_energy_and_motion": "O 95%"}, {"frequency_cm-1": 312, "symmetry": "A′", "area_percent_of_strongest": "<1", "kinetic_energy_and_motion": "O 93%; stretches Bi–O"}, {"frequency_cm-1": 339, "symmetry": "A″", "area_percent_of_strongest": "<1", "kinetic_energy_and_motion": "O 100%; stretches Bi–O"}, {"frequency_cm-1": 383, "symmetry": "A′", "area_percent_of_strongest": "<1", "kinetic_energy_and_motion": "O 89%; stretches Bi–O"}, {"frequency_cm-1": 408, "symmetry": "A″", "area_percent_of_strongest": "<1", "kinetic_energy_and_motion": "O 94%"}, {"frequency_cm-1": 409, "symmetry": "A′", "area_percent_of_strongest": 3, "kinetic_energy_and_motion": "O 99%; stretches Bi–O"}, {"frequency_cm-1": 449, "symmetry": "A″", "area_percent_of_strongest": 1, "kinetic_energy_and_motion": "O 99%; stretches Bi–O"}, {"frequency_cm-1": 489, "symmetry": "A″", "area_percent_of_strongest": "<1", "kinetic_energy_and_motion": "O 99%; stretches Bi–O"}, {"frequency_cm-1": 549, "symmetry": "A′", "area_percent_of_strongest": 35, "kinetic_energy_and_motion": "O 99%; stretches Bi–O"}, {"frequency_cm-1": 565, "symmetry": "A″", "area_percent_of_strongest": "<1", "kinetic_energy_and_motion": "O 97%; stretches Bi–O"}, {"frequency_cm-1": 709, "symmetry": "A′", "area_percent_of_strongest": 1, "kinetic_energy_and_motion": "O 93%; bends NO₃ groups"}, {"frequency_cm-1": 721, "symmetry": "A′", "area_percent_of_strongest": 2, "kinetic_energy_and_motion": "O 93%; bends NO₃ groups"}, {"frequency_cm-1": 739, "symmetry": "A″", "area_percent_of_strongest": 2, "kinetic_energy_and_motion": "O 93%; bends NO₃ groups"}, {"frequency_cm-1": 740, "symmetry": "A″", "area_percent_of_strongest": "<1", "kinetic_energy_and_motion": "O 93%; bends NO₃ groups"}, {"frequency_cm-1": 817, "symmetry": "A′", "area_percent_of_strongest": 9, "kinetic_energy_and_motion": "N 77%, O 23%; bends NO₃ groups"}, {"frequency_cm-1": 821, "symmetry": "A′", "area_percent_of_strongest": "<1", "kinetic_energy_and_motion": "N 77%, O 23%; bends NO₃ groups"}, {"frequency_cm-1": 1085, "symmetry": "A′", "area_percent_of_strongest": 28, "kinetic_energy_and_motion": "O 99%; stretches N–O symmetrically"}, {"frequency_cm-1": 1089, "symmetry": "A′", "area_percent_of_strongest": 42, "kinetic_energy_and_motion": "O 100%; stretches N–O symmetrically"}, {"frequency_cm-1": 1371, "symmetry": "A′", "area_percent_of_strongest": 3, "kinetic_energy_and_motion": "N 71%, O 29%; stretches N–O antisymmetrically"}, {"frequency_cm-1": 1391, "symmetry": "A″", "area_percent_of_strongest": 2, "kinetic_energy_and_motion": "N 71%, O 29%; stretches N–O antisymmetrically"}, {"frequency_cm-1": 1392, "symmetry": "A′", "area_percent_of_strongest": 2, "kinetic_energy_and_motion": "N 71%, O 29%; stretches N–O antisymmetrically"}, {"frequency_cm-1": 1430, "symmetry": "A″", "area_percent_of_strongest": "<1", "kinetic_energy_and_motion": "N 71%, O 29%; stretches N–O antisymmetrically"}], "optical_modes_by_where_symmetry_allows_them": {"Raman and infrared": "24A′ + 21A″"}, "mean_electronic_permittivity": 3.43}, "ground_state": {"method": "r²SCAN", "program": "dft", "energy_above_hull_meV_per_atom": 0, "magnetic_order": "none"}, "notes_on_the_results": {"notes": ["The line at 169 cm⁻¹ is 70% as strong as the strongest, so the calculation's error could make them change places.", "In the vibration at 57 cm⁻¹, with the largest move of an atom taken as 0.1 Å, the first-order changes of length include −0.02 to +0.02 Å for Sr–O (2.48 to 2.87 Å long, and changing most at 2.77).", "For the three strongest lines, the sites with at least 15% of the kinetic energy are: O6 (60%) and O3 (29%) in the A″ line at 57 cm⁻¹; O6 (74%) in the A″ line at 169 cm⁻¹; Sr (61%) and Bi (34%) in the A′ line at 178 cm⁻¹. An element's sites are numbered in the structure's order.", "With a least direct gap of only 2.60 eV in r²SCAN, the Raman strengths are rough, and in our test a gap of 1.2 eV gave ZnO the wrong strongest line. They grow fast as a gap narrows, so any error in the gap shows in them, and a laser of 2.33 eV that is near the real gap, or above it, gives other strengths, by resonance.", "Polar modes are given at their transverse frequencies, with only the Raman area that is scattered within about 15 cm⁻¹ of those. Their longitudinal and oblique waves scatter at other frequencies, up to 1490 cm⁻¹, and are left out of the lines, the total and the shares.", "The remaining notes are on the crystal's structure and ground state.", "Learned potentials relaxed some other structures of this formula and put them higher, and DFT didn't calculate them, so one may still be lower.", "Without spin–orbit coupling, a wide gap in r²SCAN of an oxide of Bi is typically within about 10% of the measured edge of absorption."]}, "run_times": {"this_property": ["r²SCAN DFPT Γ-point phonons, permittivity and Born charges with their ground state (16 atoms, 72 k-points, further k-points of its own for the field's response): 75 s on 16 vCPUs (Intel Xeon).", "r²SCAN DFPT Raman tensors and χ⁽²⁾ with their ground state (16 atoms, 4×4×4 k-mesh, further k-points of its own for the field's response): 53 s on 16 vCPUs (AMD EPYC).", "Together these used 34 vCPU-minutes."]}}